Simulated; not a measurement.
{"formula": "CsTlF3", "space_group": "Fm-3m", "property": "electric field gradients and quadrupole couplings", "method": {"name": "r²SCAN", "program": "dft", "known_error": "In our tests on 74 crystals, 83 quadrupole couplings of various elements lay typically 10% from the measured ones, and within 25% four times in five, though small ones can be far off."}, "notes": ["The gradients are for atoms at rest. Vzz is the tensor's principal value of largest size. A site's number counts its element's sites in the structure's order.", "Spin–orbit coupling is left out, which can move the gradients at and beside Tl. In our tests it moved some heavy elements' by next to nothing, and Bi's in Bi₂Se₃ by over half.", "The remaining notes are on the crystal's structure and ground state.", "The gap of a halide in r²SCAN is typically 25 to 35% too narrow, by our tests."], "structure": {"cell": {"a": 9.574}, "sites": [["Cs", "8c", 0.25, 0.25, 0.25], ["Tl", "4a", 0, 0, 0], ["Tl", "4b", 0.5, 0.5, 0.5], ["F", "24e", 0.2269, 0, 0]], "relaxed_in": "r²SCAN", "starting_structure": "a calculated one from the Materials Project"}, "values": {"sites": {"Cs": {"Vzz_1e21_V_per_m2": 0.0}, "Tl1": {"Vzz_1e21_V_per_m2": 0.0}, "Tl2": {"Vzz_1e21_V_per_m2": 0.0}, "F": {"Vzz_1e21_V_per_m2": 9.38, "asymmetry": 0.0, "Vzz_axis": "along ⟨100⟩ (towards a neighbouring Tl)"}}}, "ground_state": {"method": "r²SCAN", "program": "dft", "energy_above_hull_meV_per_atom": 0, "magnetic_order": "none"}, "notes_on_the_results": {"notes": ["Among the atoms of F, Vzz lies along 3 different directions.", "By Löwdin's projections, F's p orbital along the axis of Vzz holds 1.77 electrons, and the two across it 1.92 each on average. These counts move charge from anions to cations, so they compare only between sites with like neighbours, and to about 0.03 electron. In our tests an imbalance of under 0.2 electron followed the gradient poorly."]}, "run_times": {"this_property": ["r²SCAN single point with electric field gradients (10 atoms, 6×6×6 k-mesh): 8 s on 4 vCPUs (AMD EPYC).", "r²SCAN single point (10 atoms, 6×6×6 k-mesh): 7 s on 4 vCPUs (AMD EPYC).", "Together these used 60 vCPU-seconds."]}}